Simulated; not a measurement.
{"formula": "CaYNb2O7", "space_group": "Imma", "property": "magnetic ground state among collinear orders", "method": {"name": "r²SCAN", "program": "dft", "known_error": "On insulators without a U in our tests, it told rightly whether a magnet has a net moment or is an antiferromagnet in 124 of 135, missed measured ordered moments by 0.4 μB on average, and gave an order to 9 of 22 that really have none. Its competing phases and elements may have used any of our builds. Put on one zero, their energies agreed within 0.13 meV per atom in nine of ten, but about one magnetic run in fifty ended in another state."}, "notes": ["The moments are spins alone, and a site's is that within a sphere whose radius is about 0.4 of its atom's shortest bond. That holds only a third to three quarters of a 4d or 5d ion's spin.", "A label such as Nb2 counts that element's sites, in the structure's order."], "caution": "Some of these results are doubtful; see the notes after them.", "values": {"magnetic_order": "antiferromagnetic", "kind_of_order_is_decided_in_this_method": true, "net_moment_μB_per_formula_unit": 0.0, "site_moments_μB": {"Nb2": [0.43, -0.43]}, "list_of_orders": [{"order": "spins opposed in all of the Nb2–Nb2 pairs at 3.60 Å, none at 6.40 Å and none at 7.43 Å", "energy_meV_per_magnetic_atom": -10.0}, {"order": "the ground state's order (spins opposed in all of the Nb2–Nb2 pairs at 3.60 Å, all at 6.40 Å and none at 7.43 Å)", "energy_meV_per_magnetic_atom": -9.7}, {"order": "parallel spins", "energy_meV_per_magnetic_atom": 0}, {"order": "spins opposed in half of the Nb2–Nb2 pairs at 3.60 Å, half at 6.40 Å and none at 7.43 Å", "energy_meV_per_magnetic_atom": 0.8}]}, "structure": {"cell": {"a": 7.167, "b": 7.434, "c": 10.439}, "sites": [["Ca", "4c", 0.25, 0.25, 0.25], ["Y", "4a", 0, 0, 0], ["Nb", "4b", 0, 0, 0.5], ["Nb", "4d", 0.25, 0.25, 0.75], ["O", "4e", 0, 0.25, 0.1183], ["O", "4e", 0, 0.25, 0.4348], ["O", "4e", 0, 0.25, 0.8451], ["O", "16j", 0.2045, 0.0434, 0.6237]], "relaxed_in": "r²SCAN", "starting_structure": "a calculated one from the Materials Project"}, "ground_state": {"method": "r²SCAN", "program": "dft", "energy_above_hull_meV_per_atom": 70}, "notes_on_the_results": {"notes": ["By their coarse meshes of k-points, the list's energies can be several meV off.", "Spins are opposed in all of the Nb2–Nb2 pairs at 3.58 Å. The spins form alternating (101) layers, 3.0 Å apart.", "No state is clearly lower than this one, of those found from 13 collinear starts. The list's distances and energies, per magnetic atom, are from rougher runs with fewer k-points, on the structure relaxed from parallel spins. With the two compared states relaxed and with the full k-points, this state lies 18.0 meV per magnetic atom below parallel spins. The list leaves out further states, from +1.3 up. The atoms that count as magnetic here are half of the Nb.", "Without a U, the gap in r²SCAN of a compound with moments on an open d shell can be several times too narrow."]}}